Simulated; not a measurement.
{"formula": "Ca2La3Ir2", "space_group": "C2/m", "property": "plasma frequency and Fermi velocity", "method": {"name": "r²SCAN", "program": "The DFT code and BoltzTraP2 26.3.1", "known_error": "In our tests on 28 metals, its plasma frequencies missed the measured ones by 13% in the median and were mostly too high, most of all in the magnets Fe and FeSn, at 1.7 and 2.6 times the measured."}, "notes": ["BoltzTraP2 interpolated the bands from 1909 irreducible k-points. The sums over the Fermi surface are at 300 K, without spin–orbit coupling. The plasma frequency is Drude's, unscreened. All electrons are taken to have one mean free path λ, which isn't calculated. Correlations that make electrons heavier are left out."], "values": {"plasma_frequency_eV": 2.49, "rms_fermi_velocity_1e5_m_per_s": 3.16, "resistivity_times_mean_free_path_1e-16_ohm_m2": 26.8, "lowest_plasma_frequency_eV": 2.06, "highest_plasma_frequency_eV": 2.96, "resistivity_times_mean_free_path_along_best_axis_1e-16_ohm_m2": 20.0, "resistivity_times_mean_free_path_along_worst_axis_1e-16_ohm_m2": 37.3}, "structure": {"cell": {"a": 12.899, "b": 3.983, "c": 9.45, "beta": 118.55}, "sites": [["Ca", "4i", 0.3207, 0, 0.1942], ["La", "2a", 0, 0, 0], ["La", "4i", 0.1178, 0, 0.4295], ["Ir", "4i", 0.3309, 0, 0.748]], "relaxed_in": "r²SCAN", "starting_structure": "a calculated one from the Alexandria database"}, "ground_state": {"method": "r²SCAN", "program": "dft", "energy_above_hull_meV_per_atom": 28, "magnetic_order": "none"}, "notes_on_the_results": {"notes": ["The plasma frequency is 2.96 eV along b, 2.38 at 11° from the normal to the ab plane and 2.06 at 11° from a, with a root mean square of 2.49. On their own k-mesh, these sums have 0.72 states per eV and atom at the Fermi level.", "The resistivity times λ is 20.0 × 10⁻¹⁶ Ω m² along b, 28.3 at 4° from the normal to the ab plane and 37.3 at 4° from a, with a harmonic mean of 26.8."]}, "run_times": {"this_property": ["r²SCAN single point with band energies, 7 runs (7 atoms, 240 k-points): from 12 s (bands at 111 k-points) to 41 s (bands at 1,909 k-points) on 16 vCPUs (AMD EPYC), summing to 2.4 min.", "BoltzTraP2, band interpolation and Boltzmann transport, 4 runs (7 atoms, 5 bands): from 2 s (111 irreducible k-points) to 12 s (1,909 irreducible k-points) on 4 vCPUs (AMD EPYC), summing to 21 s.", "Together these used 39 vCPU-minutes."]}}